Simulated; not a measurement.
{"formula": "C10H13BiCl2O2", "space_group": "P-1", "property": "relaxed structure and formation energy", "method": {"name": "r²SCAN+rVV10", "program": "our DFT code", "known_error": "On molecular and organic crystals with hydrogen in our tests, none with a Hubbard U, it put 14 formation energies 0.1 eV per atom below their measured enthalpies, and made volumes 5% too small, on average. Its competing phases and elements may have used any of our builds. Put on one zero, their energies agreed within 0.13 meV per atom in nine of ten, but about one magnetic run in fifty ended in another state."}, "notes": ["The values with spin–orbit coupling rest on a further run, with no atom moved. All the others leave it out. In our tests on six compounds, our DFT code and VASP differed by 0.01 eV per atom on average in the coupling's effect on the formation energy.", "The hull is built from a list of measured and predicted phases of these elements, in the same method. Most of those were relaxed by a learned potential and then loosely by DFT, which in a few left the potential's cell as it was.", "Without spin–orbit coupling, which lowers free atoms of Tl, Pb, Bi and Po, the cohesive energy is too high.", "The formation energy leaves out zero-point energy, which matters with so much hydrogen.", "The cohesive energy is relative to free atoms, and not to free molecules.", "An organic compound can lie far above the hull and still keep, since its bonds change only over high barriers.", "The groups are judged by their atoms' distances, and leave out bonds to metals.", "A label such as H1 counts that element's sites, in the structure's order.", "Our list of phases has no other structure of this formula, so none was compared.", "In a crystal of molecules, the gap in r²SCAN+rVV10 was typically 35 to 45% narrower than by G₀W₀ in our tests.", "With spin–orbit coupling a gap in r²SCAN+rVV10 is usually too narrow, so it needn't be nearer the real one than the gap without."], "values": {"formation_energy_eV_per_atom": -0.264, "energy_above_hull_meV_per_atom": 192, "cohesive_energy_eV_per_atom": 4.49, "band_gap_eV": 3.68, "gap_is_direct": true, "least_direct_gap_eV": 3.68, "density_g_per_cm3": 2.45, "volume_Å3_per_atom": 10.78, "magnetic_order": "none", "formation_energy_with_spin_orbit_eV_per_atom": -0.253, "band_gap_with_spin_orbit_eV": 3.24, "least_direct_gap_with_spin_orbit_eV": 3.25, "covalent_groups_of_non_metals_per_formula_unit": {"C10H13O2": 1}, "dimensions_of_bonding": 0, "is_polar": false, "nearest_neighbours_Å": {"H–C": 1.08, "C–C": 1.39, "C–O": 1.43, "C–Bi": 2.25, "H–Cl": 2.54}, "neighbours": {"H1, H2, H3, H4, H5, H6, H7, H8, H9, H10, H11, H12 and H13": "1 C at 1.08 to 1.10 Å", "C1 and C2": "3 H at 1.09 to 1.10 Å and 1 O at 1.43 Å", "C3 and C6": "2 H at 1.09 to 1.10 Å (109° apart), 1 O at 1.43 Å and 1 C at 1.50 Å (O–C–C 108 to 109°)", "C4 and C7": "3 C at 1.39 to 1.50 Å", "C5": "2 C at 1.39 and 1.40 Å (120° apart) and 1 Bi at 2.25 Å", "C8, C9 and C10": "1 H at 1.08 to 1.09 Å and 2 C at 1.39 to 1.40 Å (C–C–C 120 to 121°)", "Bi": "1 C at 2.25 Å, 2 O at 2.51 Å and 4 Cl (3 at 2.67 to 2.88 and 1 at 3.37 Å) [4 more C at 3.17 to 3.34 Å]", "O1 and O2": "2 C at 1.43 Å (112° apart) and 1 Bi at 2.51 Å", "Cl1": "1 H at 2.54 Å (bonded to another atom) and 2 Bi at 2.67 and 3.37 Å (Bi–Cl–Bi 104°)", "Cl2": "2 H at 2.69 and 2.74 Å (bonded to other atoms) and 2 Bi at 2.86 and 2.88 Å (Bi–Cl–Bi 105°)"}, "lowest_mixture_of_other_formulas": [{"formula": "CH4", "space_group": "I-43m", "share_of_atoms": 0.446, "formation_energy_eV_per_atom": -0.258, "structure_is_from": "the Materials Project"}, {"formula": "C", "share_of_atoms": 0.268}, {"formula": "BiCl3·6H2O", "space_group": "P2/c", "share_of_atoms": 0.196, "formation_energy_eV_per_atom": -1.103, "structure_is_by_analogy": true}, {"formula": "BiOCl", "space_group": "P4/nmm", "share_of_atoms": 0.054, "formation_energy_eV_per_atom": -1.504, "structure_is_from": "the Materials Project"}, {"formula": "BiCl3", "space_group": "Cmc2_1", "share_of_atoms": 0.036, "formation_energy_eV_per_atom": -1.23, "structure_is_from": "our own calculations"}], "energy_above_that_mixture_meV_per_atom": 192}, "structure": {"cell": {"a": 8.327, "b": 8.783, "c": 9.289, "alpha": 66.95, "beta": 78.52, "gamma": 76.65}, "sites": [["H", "2i", 0.001, 0.5071, 0.2108], ["H", "2i", 0.0271, 0.2864, 0.2541], ["H", "2i", 0.0904, 0.7505, 0.933], ["H", "2i", 0.1128, 0.7957, 0.0988], ["H", "2i", 0.1303, 0.5941, 0.3741], ["H", "2i", 0.1996, 0.3931, 0.1618], ["H", "2i", 0.2401, 0.0278, 0.0524], ["H", "2i", 0.2919, 0.7094, 0.9944], ["H", "2i", 0.3225, 0.4848, 0.3118], ["H", "2i", 0.317, 0.6616, 0.527], ["H", "2i", 0.3717, 0.2846, 0.988], ["H", "2i", 0.3909, 0.5739, 0.7956], ["H", "2i", 0.4177, 0.9526, 0.941], ["C", "2i", 0.0869, 0.3877, 0.2462], ["C", "2i", 0.1711, 0.7929, 0.9834], ["C", "2i", 0.214, 0.4729, 0.4023], ["C", "2i", 0.2658, 0.4191, 0.5628], ["C", "2i", 0.2647, 0.2541, 0.6671], ["C", "2i", 0.2937, 0.0304, 0.9341], ["C", "2i", 0.3015, 0.2058, 0.8206], ["C", "2i", 0.3139, 0.5336, 0.6089], ["C", "2i", 0.345, 0.3216, 0.8679], ["C", "2i", 0.3544, 0.4838, 0.7607], ["Bi", "2i", 0.2257, 0.059, 0.5837], ["O", "2i", 0.1283, 0.35, 0.3996], ["O", "2i", 0.191, 0.9589, 0.8791], ["Cl", "2i", 0.1029, 0.9244, 0.3357], ["Cl", "2i", 0.4692, 0.1486, 0.3109]], "relaxed_in": "r²SCAN+rVV10", "before_relaxation": {"source": "a measured one from the Crystallography Open Database", "space_group": "P-1", "cell": {"a": 8.431, "b": 8.913, "c": 9.308, "alpha": 67.24, "beta": 78.64, "gamma": 77.35}, "sites": [["H", "2i", 0.0216, 0.4835, 0.2138], ["H", "2i", 0.037, 0.2942, 0.2501], ["H", "2i", 0.104, 0.7531, 0.937], ["H", "2i", 0.1196, 0.7976, 0.0803], ["H", "2i", 0.1462, 0.5725, 0.3784], ["H", "2i", 0.1904, 0.3831, 0.1736], ["H", "2i", 0.2479, 0.0299, 0.0361], ["H", "2i", 0.2762, 0.7253, 0.9911], ["H", "2i", 0.3138, 0.4785, 0.3249], ["H", "2i", 0.3162, 0.634, 0.5427], ["H", "2i", 0.3688, 0.2869, 0.9698], ["H", "2i", 0.3844, 0.552, 0.7939], ["H", "2i", 0.4038, 0.9646, 0.9397], ["C", "2i", 0.0923, 0.3792, 0.2467], ["C", "2i", 0.1716, 0.7952, 0.9796], ["C", "2i", 0.2175, 0.4668, 0.4027], ["C", "2i", 0.267, 0.4138, 0.5633], ["C", "2i", 0.2679, 0.2504, 0.6656], ["C", "2i", 0.295, 0.0293, 0.9325], ["C", "2i", 0.3044, 0.2015, 0.82], ["C", "2i", 0.3126, 0.5261, 0.6115], ["C", "2i", 0.3458, 0.3171, 0.8677], ["C", "2i", 0.3526, 0.4768, 0.7627], ["Bi", "2i", 0.2265, 0.0617, 0.5818], ["O", "2i", 0.1334, 0.3448, 0.399], ["O", "2i", 0.1942, 0.9592, 0.8753], ["Cl", "2i", 0.0961, 0.9167, 0.3386], ["Cl", "2i", 0.4742, 0.1498, 0.3142]]}}, "measured": ["Measured at 150 K: a = 8.431 Å, b = 8.913 Å, c = 9.308 Å, α = 67.24°, β = 78.64° and γ = 77.35° (Organometallics, 2006; COD 4074249). The relaxed volume is 3.3% smaller. In the measured cell, the relaxed fractional coordinates put every atom but H within 0.10 Å of its measured place, and every H within 0.24 Å. A measured place of H is often rough, above all where it was found with X-rays, which hardly see H and put it too near the atom that it is bonded to."], "notes_on_the_results": {"notes": ["DFT reaches this structure both by itself and after a learned potential has taken the relaxation's first steps. No distortion of lower symmetry was looked for, except any that an order of spins or orbitals brings, so the crystal may be unstable against one.", "Through its 2 O and 4 Cl, Bi shares edges with 2 Bi. That count leaves out C.", "The strongest bonds, judged by their lengths, form separate H₂₆C₂₀Bi₂O₄Cl₄ groups, and the shortest contact between those is H–H at 2.29 Å. Between atoms other than H it is C–C at 3.36 Å.", "The formation energy is relative to H₂ molecules, graphite, rhombohedral Bi, O₂ molecules and Cl₂ molecules.", "No moments survive from a start with parallel spins.", "The band gap is direct, at the zone-boundary point k = (0.5, 0.5, 0). The conduction bands are as low at a point near k = (0.33, −0.33, 0), to within 0.01 eV. Here k is in the reciprocal axes of the conventional cell."]}, "run_times": {"relaxation_and_ground_state": ["The learned potential PET-MAD, first guess at the structure, which DFT may not use (56 atoms): 44 s on 4 vCPUs (AMD EPYC).", "Our DFT code, r²SCAN+rVV10 single point, 3 runs (56 atoms): from 6 s (12 k-points) to 13 s (3×3×3 k-mesh, spin-polarised) on 16 vCPUs (AMD EPYC), summing to 30 s.", "Our DFT code, r²SCAN+rVV10 relaxation, 4 runs (56 atoms): from 14 s (12 k-points, 8 steps) to 30 s (18 k-points, 12 steps) on 16 vCPUs, summing to 86 s.", "Our DFT code, r²SCAN+rVV10 single point with band energies, 3 runs (56 atoms, 3×3×3 k-mesh): from 10 s (bands at 15 k-points) to 28 s (bands at 39 k-points) on 16 vCPUs, summing to 65 s.", "Our DFT code, r²SCAN+rVV10+SOC single point with band energies, 2 runs (56 atoms, 12 k-points): 27 s (with a search for the band edges over many further k-points) and 38 s (bands at 13 k-points) on 16 vCPUs.", "Together these used 69 vCPU-minutes."]}}